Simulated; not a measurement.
{"title": "The residual resistivity of Rh (fcc) with F on sites of Rh, 5.8 for each 100 of all its sites", "composition, at.%": {"Rh": 94.2, "F": 5.8}, "the perfect crystal": "Rh (fcc), Fm-3m (225)", "series": ["The residual resistivity of Rh (fcc) with F on sites of Rh", "The residual resistivity of Rh (fcc) with defects, about 6 for each 100 of all the crystal's sites", "The residual resistivity of metals with F on sites of the host, about 6 for each 100 of all the crystal's sites"], "method": "The Kubo–Greenwood formula, summed by our own script on the levels and velocities of plane-wave PAW DFT in VASP 6.6.1, in r²SCAN, PBEsol and LDA, all on structures that PBEsol relaxed at 520 eV on 2×2×2 k-points. Each method has one self-consistent run on each cell, on 8 other inequivalent k-points, at 400 eV, with a Gaussian smearing of 0.1 eV and the PBE PAW datasets F and Rh. The runs have no spin, and no moments were tried. A periodic cell conducts perfectly by itself, so each one's conductivity, as a mean over directions, was summed with an added scattering rate η of 0.1 to 0.5 eV (a Lorentzian's half width), and fitted to 1/(ρ + aη) + cη. The result is the cells' mean ρ, and the extrapolation is our own. The atoms are at rest, so it leaves out phonons, as well as grain boundaries, surfaces, spin–orbit coupling and localisation beyond the cell.", "structures found by": "Three supercells of different shapes each had 208 Rh sites. In each, 12 random Rh atoms were replaced by F. Each cell was shaken and relaxed on the learned potential PET-MAD, and PBEsol then relaxed its atoms and its cell. The disorder is frozen in, and wasn't annealed. We didn't calculate whether the crystal would hold so much, or would hold it in this form, so a real film may instead have other defects, clusters or a second phase.", "our tests": "We compared about 680 of our results with about 3 defects for each 100 sites, in PBEsol, with the dilute limit by another method and program, which they needn't match exactly. In hosts with ample carriers, about 530 defects with no spin gave a median of 0.99 times that limit, with four fifths between 0.78 and 1.22 times, and all between 0.3 and 2.5. Another 70 weak scatterers, whose limit is under 5 µΩ·cm, gave 0.8 to 2.3 times, and 34 that were run with spin 0.2 to 1.9. In semimetals and other hosts with few carriers, 46 gave 0.1 to 3.3 times. That leaves out the cases that we call unresolved and ten whose guests lay in another place, and no larger amount was compared. The functionals share these errors, so their spread is no bound on them.", "lab check": "This method narrowly passed its lab check on crystals. r²SCAN (or PBEsol, for three with moments) was off by a factor of 1.32 on average, where our limit for passing is 1.35, against the measured residual resistivities of 21 crystals with 2 to 26% of vacancies or solutes. It gave 0.6 to 1.3 times the measured value, but 3.5 times for one nitride whose perfect crystal is unstable. It put in the right order all ten pairs that differ only in amount, and whose measured values differ by over 20%. None had interstitials or exchanged atoms, and none was of NiAl, TiN, Ru, Mo, Rh or Ir.", "doubts": ["Some of these results are doubtful; see the notes after them."], "results": {"r²SCAN": {"the residual resistivity, in µΩ·cm": 21.7, "the same from each cell alone, µΩ·cm": [22.0, 21.1, 21.8], "the same from η of 0.2 to 0.6 eV, µΩ·cm": 22.0, "the same for the perfect crystal, which should give zero, µΩ·cm": 0.3, "states at the Fermi level, per eV and atom": 1.2, "the perfect crystal's states there": 1.1}, "PBEsol": {"the residual resistivity, in µΩ·cm": 21.5, "the same from each cell alone, µΩ·cm": [21.7, 21.2, 21.6], "the same from η of 0.2 to 0.6 eV, µΩ·cm": 21.9, "the same for the perfect crystal, which should give zero, µΩ·cm": 0.3, "states at the Fermi level, per eV and atom": 1.3, "the perfect crystal's states there": 1.2}, "LDA": {"the residual resistivity, in µΩ·cm": 21.4, "the same from each cell alone, µΩ·cm": [21.5, 21.1, 21.5], "the same from η of 0.2 to 0.6 eV, µΩ·cm": 21.8, "the same for the perfect crystal, which should give zero, µΩ·cm": 0.3, "states at the Fermi level, per eV and atom": 1.3, "the perfect crystal's states there": 1.2}}, "the methods' range, as % of their mean": 1, "the resistivity over the number of defects for each 100 of all the sites, µΩ·cm": {"r²SCAN": 3.8, "PBEsol": 3.7, "LDA": 3.7}, "each element's rough share of the states at the Fermi level within the atoms' spheres, in r²SCAN, %": {"Rh": 99, "F": 1}, "the relaxed cells, in PBEsol": {"density, g/cm³": 12.1, "the perfect crystal's density, g/cm³": 12.7, "swelling over the perfect crystal with as many sites, % by volume (unsure by 0.5 points or more)": -0.3, "the largest principal strain of any cell against the perfect crystal, at equal volumes, % (unsure by up to 2 points)": 0.2, "rms move of the atoms from their sites, Å": 0.17, "shortest and typical distance from an atom of the first element to the nearest of the second, Å": {"F–F": [2.29, 2.55], "F–Rh": [2.01, 2.21], "Rh–Rh": [2.51, 2.63]}}, "the first cell": {"vectors, Å": [[3.777, -9.418, 9.426], [3.768, -7.538, -11.311], [13.208, 5.653, 0.007]], "atoms, Å": [["F", 17.33, -11.73, -2.07], ["F", 9.18, -7.17, -5.4], ["F", 10.86, -11.95, 0.53], ["F", 15.49, -7.31, -0.19], ["F", 12.72, -10.73, 1.28], ["F", 8.25, -3.22, -7.05], ["F", 5.97, -9.59, -4.1], ["F", 15.11, -0.04, -3.09], ["F", 14.9, 0.23, -0.51], ["F", 7.32, -2.25, -1.63], ["F", 7.2, -3.3, 3.45], ["F", 8.82, -4.05, 5.01], ["Rh", 16.98, -3.76, -9.4], ["Rh", 16.97, -5.68, -7.53], ["Rh", 16.98, -7.55, -5.66], ["Rh", 15.05, -11.31, -3.8], ["Rh", 16.98, -9.43, -3.78], ["Rh", 18.85, -7.53, -3.74], ["Rh", 15.07, -13.2, -1.87], ["Rh", 18.87, -9.43, -1.87], ["Rh", 11.32, -5.65, -9.41], ["Rh", 13.19, -3.78, -9.38], ["Rh", 15.09, -1.87, -9.39], ["Rh", 9.37, -9.34, -7.44], ["Rh", 11.3, -7.56, -7.51], ["Rh", 13.2, -5.66, -7.53], ["Rh", 15.11, -3.77, -7.52], ["Rh", 9.42, -11.3, -5.62], ["Rh", 11.28, -9.37, -5.59], ["Rh", 13.2, -7.56, -5.65], ["Rh", 15.1, -5.65, -5.64], ["Rh", 16.98, -3.78, -5.65], ["Rh", 9.42, -13.18, -3.76], ["Rh", 11.32, -11.3, -3.73], ["Rh", 13.22, -9.46, -3.78], ["Rh", 15.09, -7.55, -3.75], ["Rh", 16.99, -5.66, -3.76], ["Rh", 9.42, -15.08, -1.89], ["Rh", 11.33, -13.2, -1.89], ["Rh", 13.23, -11.31, -1.88], ["Rh", 15.15, -9.47, -1.9], ["Rh", 17.01, -7.57, -1.91], ["Rh", 15.12, -11.31, -0.02], ["Rh", 16.98, -9.47, -0.02], ["Rh", 18.86, -7.54, 0.02], ["Rh", 5.66, -7.53, -9.42], ["Rh", 7.53, -5.64, -9.4], ["Rh", 9.44, -3.79, -9.41], ["Rh", 5.66, -9.43, -7.53], ["Rh", 7.55, -7.53, -7.55], ["Rh", 9.44, -5.66, -7.54], ["Rh", 11.31, -3.78, -7.54], ["Rh", 13.18, -1.88, -7.53], ["Rh", 15.09, 0.0, -7.51], ["Rh", 5.65, -11.36, -5.69], ["Rh", 7.56, -9.4, -5.65], ["Rh", 11.35, -5.68, -5.64], ["Rh", 13.2, -3.77, -5.66], ["Rh", 15.09, -1.89, -5.62], ["Rh", 7.56, -11.34, -3.74], ["Rh", 9.43, -9.42, -3.74], ["Rh", 11.35, -7.57, -3.76], ["Rh", 13.22, -5.65, -3.77], ["Rh", 15.12, -3.77, -3.75], ["Rh", 7.54, -13.2, -1.88], ["Rh", 9.43, -11.31, -1.88], ["Rh", 11.33, -9.46, -1.86], ["Rh", 13.23, -7.57, -1.88], ["Rh", 15.09, -5.63, -1.91], ["Rh", 17.02, -3.78, -1.9], ["Rh", 7.56, -15.06, 0.01], ["Rh", 9.4, -13.25, -0.04], ["Rh", 13.34, -9.34, -0.07], ["Rh", 17.01, -5.63, 0.02], ["Rh", 15.11, -9.41, 1.89], ["Rh", 17.0, -7.55, 1.92], ["Rh", 3.76, -7.54, -7.53], ["Rh", 5.66, -5.64, -7.53], ["Rh", 5.65, -7.53, -5.69], ["Rh", 7.5, -5.62, -5.69], ["Rh", 9.51, -3.84, -5.62], ["Rh", 11.3, -1.87, -5.67], ["Rh", 13.23, -0.01, -5.62], ["Rh", 7.52, -7.55, -3.73], ["Rh", 9.46, -5.64, -3.72], ["Rh", 11.31, -3.77, -3.78], ["Rh", 13.19, -1.91, -3.78], ["Rh", 5.67, -11.3, -1.89], ["Rh", 7.56, -9.4, -1.85], ["Rh", 9.45, -7.54, -1.88], ["Rh", 11.36, -5.68, -1.88], ["Rh", 13.19, -3.78, -1.87], ["Rh", 15.1, -1.94, -1.88], ["Rh", 7.56, -11.29, 0.0], ["Rh", 9.45, -9.41, 0.0], ["Rh", 11.35, -7.56, 0.0], ["Rh", 13.22, -5.68, 0.01], ["Rh", 15.1, -3.76, 0.0], ["Rh", 7.55, -13.19, 1.9], ["Rh", 9.41, -11.27, 1.93], ["Rh", 11.28, -9.38, 1.93], ["Rh", 13.24, -7.55, 1.88], ["Rh", 15.1, -5.64, 1.91], ["Rh", 16.99, -3.76, 1.89], ["Rh", 13.21, -9.4, 3.81], ["Rh", 15.1, -7.55, 3.76], ["Rh", 17.0, -5.65, 3.77], ["Rh", 3.75, -5.66, -5.63], ["Rh", 5.67, -3.8, -5.66], ["Rh", 7.51, -1.84, -5.61], ["Rh", 3.82, -7.59, -3.79], ["Rh", 5.64, -5.68, -3.78], ["Rh", 7.54, -3.79, -3.79], ["Rh", 9.43, -1.88, -3.76], ["Rh", 11.33, 0.01, -3.76], ["Rh", 13.2, 1.9, -3.78], ["Rh", 5.68, -7.56, -1.9], ["Rh", 7.55, -5.64, -1.88], ["Rh", 9.47, -3.81, -1.9], ["Rh", 11.3, -1.9, -1.89], ["Rh", 13.11, -0.01, -1.89], ["Rh", 5.64, -9.45, 0.0], ["Rh", 7.56, -7.54, 0.0], ["Rh", 9.47, -5.66, 0.01], ["Rh", 11.34, -3.78, 0.01], ["Rh", 13.2, -1.9, 0.01], ["Rh", 5.68, -11.31, 1.91], ["Rh", 7.56, -9.41, 1.89], ["Rh", 9.45, -7.52, 1.91], ["Rh", 11.35, -5.67, 1.9], ["Rh", 13.23, -3.78, 1.88], ["Rh", 15.09, -1.86, 1.88], ["Rh", 7.57, -11.3, 3.77], ["Rh", 9.43, -9.4, 3.8], ["Rh", 11.33, -7.53, 3.79], ["Rh", 13.22, -5.65, 3.77], ["Rh", 15.11, -3.76, 3.77], ["Rh", 13.21, -7.52, 5.68], ["Rh", 15.1, -5.65, 5.65], ["Rh", 16.99, -3.76, 5.67], ["Rh", 15.1, 1.86, -5.63], ["Rh", 3.79, -3.75, -3.79], ["Rh", 5.66, -1.87, -3.77], ["Rh", 7.54, -0.04, -3.75], ["Rh", 3.86, -5.65, -1.88], ["Rh", 5.65, -3.79, -1.9], ["Rh", 9.41, -0.02, -1.88], ["Rh", 11.32, 1.89, -1.88], ["Rh", 13.2, 3.77, -1.89], ["Rh", 3.78, -7.54, -0.01], ["Rh", 5.64, -5.67, 0.0], ["Rh", 7.58, -3.8, 0.05], ["Rh", 9.47, -1.9, 0.0], ["Rh", 11.33, 0.0, 0.01], ["Rh", 13.17, 1.93, 0.03], ["Rh", 5.68, -7.53, 1.88], ["Rh", 7.56, -5.64, 1.86], ["Rh", 9.48, -3.78, 1.88], ["Rh", 11.33, -1.89, 1.89], ["Rh", 13.23, 0.0, 1.89], ["Rh", 5.66, -9.41, 3.78], ["Rh", 7.55, -7.51, 3.77], ["Rh", 9.47, -5.63, 3.75], ["Rh", 11.35, -3.76, 3.76], ["Rh", 13.2, -1.88, 3.77], ["Rh", 15.1, 0.0, 3.76], ["Rh", 5.67, -11.32, 5.67], ["Rh", 7.55, -9.4, 5.67], ["Rh", 9.45, -7.51, 5.67], ["Rh", 11.31, -5.64, 5.66], ["Rh", 13.19, -3.77, 5.68], ["Rh", 15.1, -1.89, 5.65], ["Rh", 11.32, -7.56, 7.55], ["Rh", 13.17, -5.68, 7.52], ["Rh", 15.13, -3.75, 7.51], ["Rh", 1.93, -3.68, -1.9], ["Rh", 3.81, -1.85, -1.88], ["Rh", 5.67, 0.03, -1.88], ["Rh", 3.81, -3.75, 0.03], ["Rh", 5.64, -1.85, 0.03], ["Rh", 7.56, -0.02, 0.03], ["Rh", 9.43, 1.88, 0.02], ["Rh", 11.36, 3.74, 0.03], ["Rh", 3.75, -5.66, 1.86], ["Rh", 5.62, -3.8, 1.85], ["Rh", 7.58, -1.85, 1.84], ["Rh", 9.44, 0.0, 1.9], ["Rh", 11.32, 1.88, 1.92], ["Rh", 3.78, -7.53, 3.76], ["Rh", 5.66, -5.65, 3.76], ["Rh", 9.47, -1.88, 3.78], ["Rh", 11.31, -0.01, 3.78], ["Rh", 5.68, -7.51, 5.65], ["Rh", 7.51, -5.62, 5.68], ["Rh", 11.31, -1.91, 5.66], ["Rh", 5.66, -9.41, 7.54], ["Rh", 7.54, -7.52, 7.54], ["Rh", 9.44, -5.65, 7.55], ["Rh", 1.89, -1.9, 0.0], ["Rh", 3.77, 0.03, 0.0], ["Rh", 5.66, 1.89, 0.01], ["Rh", 1.89, -3.77, 1.89], ["Rh", 3.78, -1.88, 1.88], ["Rh", 5.66, 0.02, 1.91], ["Rh", 3.8, -3.78, 3.77], ["Rh", 3.78, -5.66, 5.65], ["Rh", 3.78, -7.53, 7.54], ["Rh", 16.97, -1.88, -11.29]]}, "notes_on_the_results": {"doubts": ["In the relaxation up to 8 of a cell's atoms on sites moved by over 0.6 Å, so many of its defects may have changed their form, and the name says only how they began."]}, "run_times": ["relaxations with the learned potential PET-MAD, and not DFT, 4 runs (208 atoms): 39 to 288 s each on 4 vCPUs (AMD EPYC).", "PBEsol relaxation, in VASP, 7 runs (208 atoms): 2,397 to 14,896 s each on 32 vCPUs (AMD EPYC, Intel Xeon).", "r²SCAN single point with optical matrix elements, in VASP, 6 runs (208 atoms): 2,450 to 8,023 s each on 32 vCPUs (AMD EPYC, Intel Xeon).", "PBEsol single point with optical matrix elements, in VASP, 6 runs (208 atoms): 1,592 to 4,941 s each on 32 vCPUs (AMD EPYC, Intel Xeon).", "LDA single point with optical matrix elements, in VASP, 6 runs (208 atoms): 1,404 to 3,302 s each on 32 vCPUs (AMD EPYC, Intel Xeon)."]}